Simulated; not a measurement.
{"formula": "KTl4I5", "space_group": "Immm", "property": "refractive index and optical absorption", "method": {"name": "r²SCAN with spin–orbit coupling, by independent particles, with the shift that would give HSE06's gap without the coupling, and without excitons, local fields or phonons", "program": "dft", "known_error": "In our tests it missed 15 measured gaps of compounds of Tl, Pb or Bi by 0.4 eV on average, mostly too low, and eight refractive indices were 4% too high."}, "notes": ["Each transition is smeared by 0.1 eV, which limits how well an onset is placed.", "In our tests on five halides of Tl or Pb, HSE06's gap with the coupling was 0.4 to 1.0 eV narrower than the measured one.", "The remaining notes are on the crystal's structure and ground state.", "Without spin–orbit coupling, the gap in r²SCAN+rVV10 of a halide of Tl or Pb is typically about 10% too narrow.", "With spin–orbit coupling a gap in r²SCAN+rVV10 is usually too narrow, so it needn't be nearer the real one than the gap without."], "structure": {"cell": {"a": 4.919, "b": 6.96, "c": 24.675}, "sites": [["K", "2a", 0, 0, 0], ["Tl", "4i", 0, 0, 0.2003], ["Tl", "4i", 0, 0, 0.3997], ["I", "2d", 0.5, 0, 0.5], ["I", "4j", 0.5, 0, 0.0997], ["I", "4j", 0.5, 0, 0.2999]], "relaxed_in": "r²SCAN+rVV10", "starting_structure": "a calculated one from the Alexandria database"}, "values": {"refractive_index_at_long_wavelengths": 2.32, "electronic_permittivity": 5.38, "refractive_index_at_589_nm": 2.55, "refractive_index_at_589_nm_by_polarisation": {"along a": 2.53, "along b": 2.59, "along c": 2.53}, "birefringence_at_long_wavelengths": 0.033, "birefringence_at_589_nm": 0.067, "abbe_number": null, "onset_of_direct_absorption_at_1_per_μm_eV": 2.52, "onset_above_band_gap_eV": 0.01, "onset_of_direct_absorption_at_10_per_μm_eV": 3.12, "direct_absorption_at_589_nm_per_μm": 0, "efficiency_of_an_ideal_solar_cell_0.5_μm_thick_by_direct_absorption_percent": 11.8}, "ground_state": {"method": "r²SCAN+rVV10", "program": "dft", "energy_above_hull_meV_per_atom": 17, "magnetic_order": "none"}, "notes_on_the_results": {"notes": ["Every transition is moved up by 0.27 eV, which without the coupling would make the least direct gap 2.95 eV, as in HSE06. The coupling narrows r²SCAN's least direct gap by 0.44 eV, to 2.24 eV, which the shift makes 2.51 eV. It narrows r²SCAN's band gap by 0.41 eV, and the same change turns the 2.92 eV in HSE06 into 2.51 eV.", "The polarisations' onsets lie close together: their spread, from where one reaches 1 per μm to where all do, is 0.03 eV.", "Up to 10 eV, the mean ε₂, smoothed by 0.1 eV, has a peak of 9.4 at 4.4 eV.", "The mean index rises by 0.3036 from 656 to 486 nm, for an Abbe number of 5.1, which doesn't count, since the crystal absorbs at or near those wavelengths.", "Sunlight (AM1.5G) offers 6.1 mA/cm² above the band gap of 2.51 eV, of which a film 500 nm thick on a mirror, with no reflection at its front, absorbs 5.8. With only the radiative loss of a perfect absorber with that gap, a film's efficiency would be 11.8%.", "Without the coupling, by the same functional and shift, absorption would reach 1 per μm at 3.01 eV, which is 0.09 eV above its band gap of 2.92 eV; the spread between polarisations would be 0.10 eV; the index at 589 nm would be 2.41; the Abbe number would be 10.0; a film's efficiency would be 4.3%."]}, "run_times": {"this_property": ["r²SCAN single point, 2 runs (10 atoms): 13 s (25 k-points) and 25 s (96 k-points) on 4 vCPUs (Intel Xeon).", "r²SCAN single point with band energies, 4 runs (10 atoms, 25 k-points): from 19 s (bands at 11 k-points) to 32 s (bands at 37 k-points) on 4 vCPUs (Intel Xeon), summing to 1.7 min.", "HSE06 single point with band energies (10 atoms, 25 k-points, bands at 5 k-points): 41 s on 16 vCPUs (Intel Xeon).", "r²SCAN+SOC single point with band energies (10 atoms, 25 k-points, with a search for the band edges over many further k-points): 15 s on 16 vCPUs (Intel Xeon).", "r²SCAN+SOC single point with independent-particle optics (10 atoms, 48 k-points, 1,296-point k-mesh for the optics, 286 bands): 12 min on 16 vCPUs (Intel Xeon).", "r²SCAN single point with independent-particle optics (10 atoms, 48 k-points, 1,296-point k-mesh for the optics, 143 bands): 75 s on 16 vCPUs (Intel Xeon).", "r²SCAN single point with independent-particle optics (10 atoms, 40 k-points, 20-point k-mesh for the optics, 143 bands, k·p interpolation between the k-points): 2.9 min on 4 vCPUs (Intel Xeon).", "Together these used 4.2 vCPU-hours."]}}